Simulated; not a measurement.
{"formula": "NaCl", "space_group": "Fm-3m", "property": "Seebeck coefficient against doping and temperature", "of": {"carriers": "electrons"}, "method": {"name": "Boltzmann equation at a constant relaxation time, on HSE06's bands with spin–orbit coupling, as our own script fitted them to its levels and r²SCAN's", "program": "The DFT code and BoltzTraP2 26.3.1", "known_error": "In our only tests with gaps over 1 eV in r²SCAN, on three oxides and TiCoSb, whose gaps reach 2.2 eV, it fell short of all 14 measured coefficients, typically by a third."}, "notes": ["BoltzTraP2 interpolated the bands from 67 k-points that symmetry leaves distinct, and misses further points near the edges by about 1 meV.", "Each mass is that of one parabolic band with as many electrons and the same conductivity or Seebeck coefficient.", "While one sign of carrier conducts, the coefficient depends on how the relaxation time changes with energy, and not on its length. The second set of values has scattering in proportion to the density of states, which in doped crystals missed measurements by more, nearly always falling short, and sometimes had the wrong sign.", "The highest power factor is sought among the dopings of 10¹⁷ to 10²¹ per cm³ that give the coefficient the carriers' own sign, and leave the Fermi level within 0.5 eV of the gap.", "Doping only moves the Fermi level in the static crystal's bands, which is crude at 10²¹ per cm³. Phonon drag and polarons are left out, and whether the crystal can be so doped or so heated isn't calculated.", "The remaining notes are on the crystal's structure and ground state.", "The gap of a halide in r²SCAN is typically 25 to 35% too narrow, by our tests."], "caution": "Some of these results are doubtful; see the notes after them.", "values": {"net_doping_per_cm3": [1e+18, 1e+19, 1e+20, 1e+21], "seebeck_coefficient_microvolt_per_K": {"300 K": [-375, -187, -56, null], "600 K": [-465, -271, -104, null], "900 K": [-518, -322, -143, null]}, "seebeck_coefficient_with_scattering_by_density_of_states_microvolt_per_K": {"300 K": [-326, -146, -35, null], "600 K": [-417, -225, -71, null], "900 K": [-469, -274, -103, null]}, "conductivity_over_relaxation_time_1e18_per_ohm_m_s": {"300 K": [0.07, 0.69, 6.6, null], "600 K": [0.068, 0.68, 6.5, null], "900 K": [0.066, 0.66, 6.4, null]}, "fermi_level_above_the_conduction_band_bottom_eV": {"300 K": [-0.05, 0.03, 0.19, null], "600 K": [-0.15, -0.02, 0.18, null], "900 K": [-0.27, -0.09, 0.16, null]}, "conductivity_mass_in_electron_masses": {"300 K": [0.4, 0.41, 0.43, null], "600 K": [0.41, 0.42, 0.43, null], "900 K": [0.42, 0.43, 0.44, null]}, "seebeck_mass_in_electron_masses": {"300 K": [0.4, 0.4, 0.4, null], "600 K": [0.4, 0.4, 0.41, null], "900 K": [0.41, 0.41, 0.41, null]}, "highest_power_factor_over_relaxation_time_1e10_W_per_m_K2_s": {"300 K": 2.6, "600 K": 7.3, "900 K": 13}, "doping_at_that_power_factor_per_cm3": {"300 K": 2e+19, "600 K": 6e+19, "900 K": 1e+20}, "seebeck_coefficient_at_that_power_factor_microvolt_per_K": {"300 K": -128, "600 K": -132, "900 K": -136}, "gap_of_these_bands_eV": 6.51}, "structure": {"cell": {"a": 5.608}, "sites": [["Na", "4a", 0, 0, 0], ["Cl", "4b", 0.5, 0.5, 0.5]], "relaxed_in": "r²SCAN", "starting_structure": "a measured one from the Crystallography Open Database"}, "ground_state": {"method": "r²SCAN", "program": "dft", "energy_above_hull_meV_per_atom": 0, "magnetic_order": "none"}, "notes_on_the_results": {"notes": ["The bands are r²SCAN's, corrected by a fit to HSE06's own levels at 58 k-points. Near the edges the fit misses a point that is left out of it by about 1 meV, on average.", "The bands have a gap of 6.51 eV, against a gap of 5.93 eV in r²SCAN with spin–orbit coupling.", "Within 0.3 eV of their bottom, the conduction bands have minima at Γ (one valley).", "A null Seebeck coefficient at one doping is where the Fermi level would lie over 0.5 eV beyond the gap, which wasn't calculated."]}, "run_times": {"this_property": ["r²SCAN+SOC single point with band energies, 4 runs (2 atoms, 6×6×6 k-mesh): from 5 s (bands at 8 k-points) to 6 s (bands at 34 k-points) on 4 vCPUs (AMD EPYC), summing to 22 s.", "Gaussian-process model of a hybrid's correction to the bands, 3 runs: 1 s each on 4 vCPUs (AMD EPYC), summing to 3 s.", "HSE06+SOC single point with band energies, 2 runs (2 atoms, 5×5×5 k-mesh, light settings): 7 s (bands at 20 k-points) and 15 s (bands at 28 k-points) on 16 vCPUs (AMD EPYC).", "BoltzTraP2, band interpolation and Boltzmann transport (2 atoms, 4 bands, 67 irreducible k-points): 7 s on 4 vCPUs (AMD EPYC).", "BoltzTraP2, band interpolation and search for valleys (2 atoms, 4 bands, 67 irreducible k-points): 4 s on 4 vCPUs (AMD EPYC).", "Together these used 8.3 vCPU-minutes."]}}